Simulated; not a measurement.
{"film": "amorphous WO₃", "guest": "Bi", "charge": "+3", "method": "Plane-wave PAW DFT in our DFT code, at Γ, in fixed periodic cells with one added atom of the guest. Many starts were proposed by a learned potential, and r²SCAN found every structure here, with a cutoff of 330 eV, coarse grids and a held total spin. Energies are single points at those structures, with a free spin and the program's search for lower electronic states, in r²SCAN, r²SCAN+rVV10 and PBEsol at 570 eV, and in HSE06 and DD-PBE0 at 510 eV. (The cutoffs are smooth, and the program's warnings quote their upper ends, 10% higher.) Another method may prefer another site, spin or path than r²SCAN's. DD-PBE0 is PBE0 with 1/ε∞ of exact exchange, here 0.29. A full shell with a wide gap was tested for a magnetic state only in r²SCAN. There is no spin–orbit coupling, and no thermal or zero-point term. A cell's highest filled and lowest empty Kohn–Sham levels are given where they lie at the guest, shifted for its images, which can put them outside the gap.", "cells": "The film is modelled by 6 periodic cells, with no surface, which were chosen from 7 for a low energy and a wide gap. First the learned potential PET-MAD-S 1.6 quenched them from the melt at a median rate of about 70 K/ps, with springs to keep hot anions from pairing. r²SCAN, in an earlier build of our DFT code, then aged each by keeping whichever of over 100 local disturbances lowered it, and r²SCAN+rVV10 relaxed it to zero stress. The cells that are wide enough to use are open ones, with large voids and many terminal O. This record uses 2 of them.", "check_against_measurements": "This film and charge haven't been checked. In the method's main check, which it missed, singly charged ions' barriers in SiO₂ and As₂Se₃ were about a quarter too low. Six looser comparisons were from 56% too low to 31% too high, and four disputed or doubtful measurements were missed by factors of 2 to 9.", "known_errors": "Cells' barriers scatter by a median 21% of their mean. A missed chain leaves a barrier too high, and a missed site too low. Searched twice as hard from another seed, 11 barriers under 2.8 eV moved by a mean of 7% (37% at worst). Higher ones are usually too high: 11 moved by a mean of 12% (39% at worst), mostly downwards. The RPA, at r²SCAN's structures, differed from 113 full shells' barriers by a mean of 4%, and VASP's r²SCAN from 14 barriers by 1%. In cells four times as large, 9 barriers at charge +1 moved by a mean of 1.4%, and 3 other saddles weren't found again. Real films have rarer and deeper traps, and other defects, than a few small cells do.", "film_alone": {"atoms_in_a_cell": {"O": 81, "W": 27}, "density_g_per_cm3": 5.0, "gap_at_Γ_eV": {"r²SCAN": 2.71, "r²SCAN+rVV10": 2.71, "PBEsol": 2.35, "HSE06": 3.7, "DD-PBE0": 4.81}}, "definitions": "A cell's barrier is the highest top on the lowest chain of hops found that takes the guest from its lowest site to a site at least 10 Å away, and counts from the lowest site. The search, in r²SCAN, pulled the guest from the low sites in many directions, ran elastic bands between some of them, converged the saddles that mattered, and relaxed to both sides of each. The other methods were run only at the first site and r²SCAN's one or two highest tops, so they can miss their own highest. It's that atom's own barrier, with no field and no other defect. The charge is the whole cell's, and the barrier has no correction for its images. The film's strain energy is that of its atoms as they stand, with the guest taken away, over the untouched film. Its lasting change compares the last site with the first, each emptied and relaxed. Two of the film's atoms count as bonded up to 0.33 Å over their covalent radii's sum, unless both are Si, Ge, B or P and they share two or more N, O or C neighbours. A bond is listed as broken or made only if their distance also changes by over 0.5 Å, and a metal's contacts with metals, Si or Ge aren't listed.", "this_charge's_mean_energy_over_the_stablest_at_mid-gap_eV": {"r²SCAN": 0.0, "HSE06": 0.0}, "methods_spread_percent_of_r²SCAN's": 16, "methods_agree_on_the_cells'_order": true, "by_cell": {"cell 1": {"search": "15 paths that a learned potential proposed, 376 pulls and 8 bands met 241 sites and 48 converged saddles, in 23,430 force calls, of which the last 4,881 gained little or nothing. It had gone on from a lower site that was found after it first ended.", "r²SCAN": {"lowest_site": {"film's_bonds_changed": {"broken": {"W–O": 13}, "made": {"W–O": 10}}, "neighbours_Å": "O 2.12, O 2.12, O 2.16, O 2.46", "guest's_Bader_charge_e": 2.11, "cell's_moment_μB": 0, "film's_strain_energy_eV": 2.88, "atoms_within_3.6_Å_of_the_guest_xyz": "O 1.24 -1.71 -0.20; O 1.74 1.15 0.40; O -0.34 -0.71 2.01; O -1.64 -1.11 -1.46; W 1.64 3.00 0.28; O 0.50 3.26 -0.95; O 0.48 2.98 1.77"}, "highest_top": {"distance_from_the_lowest_site_Å": 5.8, "film's_bonds_changed_since_then": {"broken": {"W–O": 3}, "made": {"W–O": 2}}, "neighbours_Å": "O 2.10, O 2.11, O 2.13", "guest's_Bader_charge_e": 2.1, "cell's_moment_μB": 0, "film's_strain_energy_eV": 3.93, "atoms_within_3.6_Å_of_the_guest_xyz": "O 1.74 1.18 0.04; O 1.05 -1.34 -1.26; O 0.83 -1.13 1.61; O -2.30 1.67 0.13; O -0.97 1.03 2.60; O -1.42 1.83 -2.23; W 2.38 -2.51 -0.87"}, "hops": [{"top_eV": 1.33, "neighbours_at_the_top_Å": "O 2.13, O 2.19, O 2.21, O 2.46", "next_site_eV": 0.1, "neighbours_there_Å": "O 2.13, O 2.30, O 2.35, O 2.41, O 2.49", "guest_moves_Å": 3.6, "film's_largest_move_Å": 3.7, "lesser_sites_passed": 4}, {"neighbours_at_the_top_Å": "O 2.10, O 2.11, O 2.13", "next_site_eV": 0.79, "neighbours_there_Å": "O 2.12, O 2.19, O 2.31, O 2.49, O 2.54", "guest_moves_Å": 4.9, "film's_largest_move_Å": 3.3, "lesser_sites_passed": 1}, {"top_eV": 1.41, "top_is": "the highest point of a pull or a band, as no saddle converged", "neighbours_at_the_top_Å": "O 2.15, O 2.15, O 2.36, O 2.68", "next_site_eV": 0.8, "neighbours_there_Å": "O 2.14, O 2.15, O 2.19, O 2.52", "guest_moves_Å": 1.3, "film's_largest_move_Å": 2.4, "lesser_sites_passed": 2}, {"top_eV": 1.12, "top_is": "the highest point of a pull or a band, as no saddle converged", "neighbours_at_the_top_Å": "O 2.06, O 2.21, O 2.44, O 2.50, O 2.53", "next_site_eV": 0.72, "neighbours_there_Å": "O 2.04, O 2.22, O 2.35, O 2.40, O 2.59", "guest_moves_Å": 1.2, "film's_largest_move_Å": 2.4}, {"top_eV": 1.25, "neighbours_at_the_top_Å": "O 2.13, O 2.20, O 2.27, O 2.33", "next_site_eV": 0.44, "neighbours_there_Å": "O 2.12, O 2.23, O 2.33, O 2.36, O 2.47", "guest_moves_Å": 1.8, "film's_largest_move_Å": 2.9}, {"top_eV": 1.06, "neighbours_at_the_top_Å": "O 2.07, O 2.21, O 2.24, O 2.48", "next_site_eV": 1.02, "neighbours_there_Å": "O 2.07, O 2.17, O 2.23, O 2.43", "guest_moves_Å": 1.3, "film's_largest_move_Å": 0.8}], "film's_bonds_changed_at_the_end": {"broken": {"W–O": 3}, "made": {"W–O": 5}}, "lasting_change_in_the_film_eV": -0.34}}, "cell 2": {"search": "9 paths that a learned potential proposed, 135 pulls and 7 bands met 123 sites and 25 converged saddles, in 9,566 force calls, of which the last 3,741 gained little or nothing.", "r²SCAN": {"lowest_site": {"film's_bonds_changed": {"broken": {"W–O": 6}, "made": {"W–O": 4}}, "neighbours_Å": "O 2.11, O 2.16, O 2.21, O 2.37", "guest's_Bader_charge_e": 2.13, "cell's_moment_μB": 0, "film's_strain_energy_eV": 2.42, "atoms_within_3.6_Å_of_the_guest_xyz": "O 1.96 -0.39 0.66; O 0.27 2.02 0.70; O 0.99 0.65 -1.87; O -0.34 -1.91 1.37"}, "highest_top": {"distance_from_the_lowest_site_Å": 7.2, "film's_bonds_changed_since_then": {"broken": {"W–O": 3}, "made": {"W–O": 6}}, "neighbours_Å": "O 2.04, O 2.07, O 2.43", "guest's_Bader_charge_e": 2.06, "cell's_moment_μB": 0, "lowest_empty_level": {"over_the_film's_valence_edge_eV": 1.91, "share_on_the_guest": 0.61}, "film's_strain_energy_eV": 4.73, "atoms_within_3.6_Å_of_the_guest_xyz": "O -1.01 -1.69 -0.56; O -1.09 1.04 -1.42; O 0.65 2.34 0.08; O -1.32 -1.05 -2.97; O 3.20 0.27 -1.19; O 2.22 -2.31 -1.48"}, "hops": [{"top_eV": 1.57, "neighbours_at_the_top_Å": "O 1.98, O 2.12", "next_site_eV": 0.05, "neighbours_there_Å": "O 2.10, O 2.14, O 2.26, O 2.40", "guest_moves_Å": 3.4, "film's_largest_move_Å": 1.9, "lesser_sites_passed": 3}, {"top_eV": 1.2, "neighbours_at_the_top_Å": "O 2.11, O 2.11, O 2.20, O 2.67", "next_site_eV": 0.46, "neighbours_there_Å": "O 2.11, O 2.11, O 2.13", "guest_moves_Å": 0.6, "film's_largest_move_Å": 1.5, "lesser_sites_passed": 1}, {"top_eV": 2.25, "neighbours_at_the_top_Å": "O 2.01, O 2.02", "next_site_eV": 1.18, "neighbours_there_Å": "O 2.09, O 2.23, O 2.31, O 2.43, O 2.52", "guest_moves_Å": 3.7, "film's_largest_move_Å": 2.4, "lesser_sites_passed": 3}, {"top_eV": 2.29, "neighbours_at_the_top_Å": "O 2.11, O 2.21, O 2.28", "next_site_eV": 1.82, "guest_moves_Å": 3.1, "film's_largest_move_Å": 1.5, "lesser_sites_passed": 3}, {"neighbours_at_the_top_Å": "O 2.04, O 2.07, O 2.43", "next_site_eV": 1.13, "neighbours_there_Å": "O 2.03, O 2.18, O 2.18", "guest_moves_Å": 3.1, "film's_largest_move_Å": 2.8, "lesser_sites_passed": 1}, {"top_eV": 1.85, "neighbours_at_the_top_Å": "O 1.96, O 2.08", "next_site_eV": 0.72, "neighbours_there_Å": "O 2.15, O 2.17, O 2.30, O 2.42, O 2.68", "guest_moves_Å": 3.9, "film's_largest_move_Å": 2.4, "lesser_sites_passed": 2}], "film's_bonds_changed_at_the_end": {"broken": {"W–O": 4}, "made": {"W–O": 4}}, "lasting_change_in_the_film_eV": 0.34}}}, "run_times": ["further relaxations at one charge, in r²SCAN at the searches' cutoff, in our DFT code, 2 runs (109 atoms): 116 to 162 s each on one H100.", "a stretch of the search for hops, in r²SCAN at the searches' cutoff, in our DFT code, 6 runs (109 atoms): 366 to 1,184 s each on one H100.", "searches for saddles and their ends with a learned potential, and not DFT, 6 runs (109 atoms): 414 to 678 s each on one shared H100.", "saddles from proposed paths, in r²SCAN at the searches' cutoff, in our DFT code, 3 runs (109 atoms): 107 to 348 s each on one H100.", "relaxations of the film with the guest taken out, in r²SCAN at the searches' cutoff, in our DFT code, 3 runs (108 atoms): 425 to 1,096 s each on 4 vCPUs (AMD EPYC 9755).", "single points in r²SCAN, with the search for lower states, in our DFT code, 9 runs (108 to 109 atoms): 226 to 1,343 s each on 8 vCPUs (AMD EPYC 9755).", "single points in r²SCAN, then r²SCAN+rVV10, then PBEsol, with the search for lower states, in our DFT code, 5 runs (109 atoms): 239 to 405 s each on 8 vCPUs (AMD EPYC 9755).", "single points in HSE06, then DD-PBE0, with the search for lower states, in our DFT code, 5 runs (109 atoms): 19 to 30 s each on one H100."]}